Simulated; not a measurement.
{"formula": "Ca5Pt2In", "space_group": "I4/mcm", "property": "optical response and colour of a metal", "method": {"name": "r²SCAN", "program": "dft", "known_error": "In our tests on 21 metals, its reflectance near 633 nm missed the measured one by 4 percentage points in the median, but by 19 to 28 in copper, TiN and AuAl₂, and in an earlier test by 38 in VN."}, "notes": ["The spectrum is that of independent particles, without local fields or spin–orbit coupling. The free electrons' damping isn't calculated, but taken as 0.1 eV. The transitions between bands are smeared by 0.1 eV, and their lifetimes, which would smooth peaks and dips, are left out.", "A reflectance is a flat surface's at normal incidence, and the colour is that of its mirror reflection in daylight. They and ε are means over polarisations. The film is free-standing and has that mean ε, and the sunlight is AM1.5G. The sphere is far smaller than the wavelength, and a value for a range is a mean over photon energy.", "The lowest plasmon is taken as the first energy at which ε₁ rises through zero with an ε₂ under 2, or under 5 if that zero is sharp. The strongest peak of energy loss can lie far higher. Over 8 eV ε₁ often grazes zero, so the plasmon can be many eV wide, and another zero could have counted. Its energy hasn't been tested against measurement."], "structure": {"cell": {"a": 7.851, "c": 14.393}, "sites": [["Ca", "4c", 0, 0, 0], ["Ca", "16l", 0.1698, 0.6698, 0.1342], ["Pt", "8h", 0.3742, 0.8742, 0], ["In", "4a", 0, 0, 0.25]], "relaxed_in": "r²SCAN", "starting_structure": "a guess, made by putting other elements into another crystal's structure, and relaxing or resizing it with learned potentials"}, "values": {"unscreened_plasma_energy_of_free_electrons_eV": 2.07, "least_unscreened_plasma_energy_over_polarisations_eV": 2.01, "polarisation_of_plasmon_and_onset": "none, as they are those of the mean ε", "lowest_plasmon_eV": 10.2, "interband_onset_eV": null, "reflectance_percent": {"450 nm": 54, "550 nm": 56, "633 nm": 60, "650 nm": 60}, "permittivity_at_633_nm": {"ε1": -6.1, "ε2": 14}, "interband_ε2": {"0.5 eV": 58, "0.75 eV": 36, "1 eV": 29, "1.25 eV": 25, "1.5 eV": 26, "2 eV": 14, "3 eV": 5.7, "5 eV": 4.7}, "plasmonic_quality_−ε1/ε2_at_633_nm": 0.43, "colour_CIELAB": {"L*": 80, "a*": 1, "b*": 4, "C*": 4}, "sunlight_absorbed_by_an_opaque_piece_percent": 42, "daylight_through_a_10_nm_film_percent": 35, "width_of_hyperbolic_range_eV": 0.0, "absorption_of_a_small_sphere_in_water_um2_per_um3": {"400 to 700 nm": 31, "700 to 1350 nm": 5.8}, "mean_interband_ε2_from_800_to_2500_nm": 32}, "ground_state": {"method": "r²SCAN", "program": "dft", "energy_above_hull_meV_per_atom": 0, "magnetic_order": "none"}, "notes_on_the_results": {"notes": ["The free electrons' plasma energy is 2.07 eV (2.1 across c and 2.0 along c). The mean ε₁ first rises through zero at 0.72 eV, but with an ε₂ of 37 that is too damped to count as a plasmon. The lowest zero that is sharp, or has little loss, is the plasmon at 10.20 eV. By axis, the lowest plasmons are: 4.32 eV (a zero at 0.75 eV is too damped) across c and none under 8 eV (a zero at 0.70 eV is too damped) along c.", "The mean ε₂ of the transitions between bands is already over 1 at 0.3 eV, the lowest energy that is looked at, so no onset is given. A clear window, in which it stays under 1 just above the plasmon, is looked for only where the plasmon lies under 5 eV.", "At 633 nm, depending on the polarisation, it reflects 56% across c and 66% along c, a contrast of 9 points by the unrounded values.", "Between 0.5 and 5 eV, a small sphere of it in water absorbs with its most prominent peak at 4.00 eV, where its cross-section for each volume is 72 μm² per μm³ and ε is −1.6 + 4.1i for the polarisation that absorbs most. The sphere's plasmon needs ε₁ near −3.5 and a small ε₂.", "From 3.44 eV to 4.32 eV, ε₁ is negative for one polarisation and positive for another, and that is the widest of several such stretches. But to count as hyperbolic it has to be larger in size than ε₂ in both, and no such range is 0.05 eV wide. Within that stretch it comes nearest at 3.80 eV, where ε is −1.9 + 5.5i across c and 1.6 + 4.7i along c."]}, "run_times": {"this_property": ["r²SCAN single point with independent-particle optics (16 atoms, 147 k-points, 291 bands, k·p interpolation between the k-points): 2.5 min on 4 vCPUs (Intel Xeon)."]}}